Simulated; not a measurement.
{"formula": "Sc2Ir", "space_group": "Pnma", "property": "relaxed structure and formation energy", "method": {"name": "r²SCAN", "program": "dft", "known_error": "On alloys and other crystals with few anions or none in our tests, it missed measured formation enthalpies by 0.05 eV per atom and volumes by 1.5% on average. Its competing phases and elements may have used any of our builds. Put on one zero, their energies agreed within 0.13 meV per atom in nine of ten, but about one magnetic run in fifty ended in another state."}, "notes": ["The values with spin–orbit coupling rest on a further run, with no atom moved. All the others leave it out.", "The hull is built from a list of measured and predicted phases of these elements, in the same method. Most of those were relaxed by a learned potential and then loosely by DFT, which in a few left the potential's cell as it was.", "In our tests the cohesive energies of 22 transition metals missed by 0.4 eV per atom on average, and a compound carries its elements' errors in proportion.", "The states at the Fermi level are averaged over about 0.1 eV.", "A label such as Sc1 counts that element's sites, in the structure's order.", "The formation energy is relative to hcp Sc (ferromagnetic in r²SCAN, unlike the real metal; the moments lower that metal by about 40 meV per Sc atom) and fcc Ir."], "caution": "Some of these results are doubtful; see the notes after them.", "structure": {"cell": {"a": 6.796, "b": 4.197, "c": 8.39}, "sites": [["Sc", "4c", 0.0097, 0.25, 0.1629], ["Sc", "4c", 0.1454, 0.25, 0.5751], ["Ir", "4c", 0.2446, 0.25, 0.8987]], "relaxed_in": "r²SCAN", "before_relaxation": {"source": "a calculated one from the Alexandria database", "space_group": "Pnma", "cell": {"a": 6.724, "b": 4.334, "c": 8.258}, "sites": [["Sc", "4c", 0.0142, 0.25, 0.1669], ["Sc", "4c", 0.1458, 0.25, 0.5748], ["Ir", "4c", 0.2432, 0.25, 0.8984]]}}, "values": {"formation_energy_eV_per_atom": -0.829, "energy_above_hull_meV_per_atom": 25, "cohesive_energy_eV_per_atom": 5.89, "band_gap_eV": 0.0, "states_at_fermi_level_per_eV_per_atom": 1.24, "unenhanced_sommerfeld_coefficient_mJ_per_K2_per_mol_of_atoms": 2.93, "density_g_per_cm3": 7.83, "volume_Å3_per_atom": 19.94, "magnetic_order": "none", "formation_energy_with_spin_orbit_eV_per_atom": -0.827, "band_gap_with_spin_orbit_eV": 0.0, "states_at_fermi_level_with_spin_orbit_per_eV_per_atom": 1.02, "dimensions_of_bonding": 3, "is_polar": false, "nearest_neighbours_Å": {"Sc–Ir": 2.67}, "neighbours": {"Sc1": "5 Ir (1 at 2.73, 2 at 2.77 and 2 at 3.33 Å) and 10 Sc at 3.18 to 3.70 Å", "Sc2": "4 Ir (2 at 2.67, 1 at 2.73 and 1 at 2.80 Å) and 8 Sc at 3.15 to 3.58 Å", "Ir": "9 Sc (7 at 2.67 to 2.80 and 2 at 3.33 Å)"}, "lowest_mixture_of_other_formulas": [{"formula": "Sc11Ir4", "space_group": "Fm-3m", "share_of_atoms": 0.714, "formation_energy_eV_per_atom": -0.746, "structure_is_from": "the Materials Project"}, {"formula": "ScIr", "space_group": "Pm-3m", "share_of_atoms": 0.286, "formation_energy_eV_per_atom": -1.122, "structure_is_from": "the Materials Project"}], "energy_above_that_mixture_meV_per_atom": 25}, "notes_on_the_results": {"notes": ["DFT reaches this structure both by itself and after a learned potential has taken the relaxation's first steps. No distortion of lower symmetry was looked for, except any that an order of spins or orbitals brings, so the crystal may be unstable against one.", "Another structure of this formula, one built by analogy in space group I4/mcm, lies 2 meV per atom above the crystal, which counts as a tie, and has nearly the same volume.", "No lower state came from starting with parallel or opposed spins.", "Spin–orbit coupling's change in the states at the Fermi level is so large that it may come from a sharp peak in the density of states, and is then unreliable."]}, "run_times": {"relaxation_and_ground_state": ["The learned potential PET-MAD, first guess at the structure, which DFT may not use (12 atoms): 18 s on 4 vCPUs (Intel Xeon).", "r²SCAN single point, 16 runs (12 atoms): from 15 s (144 k-points, light settings) to 46 s (144 k-points, spin-polarised, light settings) on 4 vCPUs (Intel Xeon), summing to 9.2 min.", "r²SCAN single point, 3 runs (12 atoms, 144 k-points, spin-polarised, light settings): 11 to 13 s each on 16 vCPUs (Intel Xeon), summing to 37 s.", "r²SCAN relaxation, 2 runs (12 atoms): 19 s (168 k-points, 6 steps) and 33 s (160 k-points, 10 steps) on 16 vCPUs (Intel Xeon).", "r²SCAN relaxation (12 atoms, 60 k-points, 6 steps): 17 s on 4 vCPUs (Intel Xeon).", "r²SCAN single point with band energies (12 atoms, 200 k-points, bands at 166 k-points): 18 s on 16 vCPUs (Intel Xeon).", "r²SCAN single point with density of states (12 atoms, 108 k-points, 864-point k-mesh for the density of states): 15 s on 16 vCPUs (Intel Xeon).", "r²SCAN+SOC single point with density of states (12 atoms, 108 k-points, 864-point k-mesh for the density of states): 41 s on 16 vCPUs (Intel Xeon).", "Together these used 83 vCPU-minutes."]}}